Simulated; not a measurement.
{"formula": "SrFe2OS2", "space_group": "Pmmn", "property": "refractive index and optical absorption", "method": {"name": "r²SCAN by independent particles, moved to HSE06's gap, without excitons, local fields, phonons or spin–orbit coupling", "program": "dft", "known_error": "We have no test on magnets, and in our tests on 54 other crystals with direct gaps over 1.2 eV, it missed the refractive index measured below the gap by 3% on average."}, "notes": ["HSE06 can hold up moments and open a false gap in a compound that is really a metal, as many with one d electron or a mixed valence are.", "The onsets share the error of HSE06's gap. In our tests on 44 magnetic insulators of 3d metals, HSE06 missed the measured gap, mostly an edge of absorption, by 0.7 eV on average, and was usually too wide.", "The remaining notes are on the crystal's structure and ground state.", "r²SCAN can choose the wrong magnetic order, or give one to a crystal that really has none."], "caution": "Some of these results are doubtful; see the notes after them.", "structure": {"origin_choice": 2, "cell": {"a": 3.857, "b": 9.212, "c": 6.323}, "sites": [["Sr", "2a", 0.25, 0.25, 0.0017], ["Fe", "4e", 0.25, 0.5704, 0.3847], ["O", "2b", 0.25, 0.75, 0.2462], ["S", "4e", 0.25, 0.5481, 0.7469]], "relaxed_in": "r²SCAN", "starting_structure": "a calculated one from the Materials Project"}, "values": {"refractive_index_at_long_wavelengths": 2.39, "electronic_permittivity": 5.73, "refractive_index_at_589_nm": 2.72, "refractive_index_at_589_nm_by_polarisation": {"along a": 2.9, "along b": 2.51, "along c": 2.72}, "birefringence_at_long_wavelengths": 0.31, "birefringence_at_589_nm": 0.669, "abbe_number": null, "onset_of_direct_absorption_at_1_per_μm_eV": 2.52, "onset_above_band_gap_eV": 0.02, "onset_of_direct_absorption_at_10_per_μm_eV": 2.53, "direct_absorption_at_589_nm_per_μm": 0, "efficiency_of_an_ideal_solar_cell_0.5_μm_thick_by_direct_absorption_percent": 12.0}, "ground_state": {"method": "r²SCAN", "program": "dft", "energy_above_hull_meV_per_atom": 0, "magnetic_order": "antiferromagnetic"}, "notes_on_the_results": {"notes": ["Every transition is moved up by 1.96 eV, which makes the least direct gap 2.52 eV, as in HSE06. That is also its band gap, to within 0.02 eV.", "The transition across r²SCAN's least direct gap is weak: its Kane energy 2|p|²/m is 0.04 eV, as a mean over polarisations (0.03 along a, 0.02 along b and 0.07 along c). That is summed over the 2 transitions within about 0.03 eV of the lowest. No transition at that point up to 3.0 eV higher has a mean Kane energy of 1 eV. But absorption is strong just above that gap, so the transition across the least direct gap doesn't describe the edge.", "Up to 10 eV, the mean ε₂, smoothed, has 5 peaks, of which the lowest in energy and the most prominent are 7.3 at 2.6 eV, 4.6 at 4.8 eV, 4.3 at 5.2 eV and 5.8 at 8.7 eV.", "The mean index rises by 1.7254 from 656 to 486 nm, for an Abbe number of 1.0, which doesn't count, since the crystal absorbs at or near those wavelengths.", "Sunlight (AM1.5G) offers 6.1 mA/cm² above the band gap of 2.50 eV, of which a film 500 nm thick on a mirror, with no reflection at its front, absorbs 5.9. With only the radiative loss of a perfect absorber with that gap, a film's efficiency would be 12.0%. That is as uncertain as the absorption near the edge.", "The shift exceeds the gap that it corrects, so the strength of the absorption near the edge is uncertain. Where that absorption is strong, the index is uncertain too, even at long wavelengths. In a magnet one shift for all transitions is crude, and those within an ion's own shell, which colour many such crystals, are missing. Its magnetic order, with its orbitals, has less symmetry than the given structure, and so adds to any difference between polarisations. Domains, or warmth, would average that part out.", "The order of its spins splits polarisations that the given structure makes alike, so the spread of the onsets is unsure, and the birefringence may owe something to that order.", "The remaining notes are on the crystal's structure and ground state.", "In its magnetic order, a distortion strains the crystal by up to 1.0% and shifts atoms by up to 0.05 Å, which is averaged out in the structure that is given.", "Without a U, the gap in r²SCAN of a compound with moments on an open d shell can be several times too narrow."]}, "run_times": {"this_property": ["HSE06 single point with band energies (24 atoms, 20 k-points, bands at 6 k-points, spin-polarised): 75 s on 16 vCPUs (AMD EPYC).", "r²SCAN single point with independent-particle optics, 2 runs (24 atoms, 96 k-points, spin-polarised): 48 s (1 k-point for the optics, 93 empty bands) and 48 min (148 empty bands) on 16 vCPUs (AMD EPYC).", "Together these used 13 vCPU-hours."]}}